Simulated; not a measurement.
{"formula": "CsBaAu3H6", "space_group": "R3", "property": "band gap", "method": {"name": "HSE06, without phonons or spin–orbit coupling, but for the values that name the coupling", "program": "dft", "known_error": "In our tests on 150 semiconductors to which it gave 1 to 4 eV, HSE06 missed the measured gap by 0.3 eV on average, and was up to about 1 eV too narrow in ionic ones."}, "notes": ["HSE06's band edges were sought on its k-mesh, at points where the ground state's bands lie at or near their edges, and where its own levels pointed to a narrower gap. So a place that symmetry doesn't fix is usually taken from those bands, and is only rough.", "The change that spin–orbit coupling makes to the gap is from HSE06 made self-consistent with it.", "In our tests on 16 gaps under 4 eV, HSE06 with the coupling was 0.2 eV narrower than measured on average, and it can be 1 eV narrower in an ionic crystal.", "Coordinates of k are in the reciprocal axes of the conventional cell."], "values": {"band_gap_eV": 3.32, "gap_type": "indirect", "valence_top_at": "zone-boundary point k = (0, 0.5, 1)", "conduction_bottom_at": "zone-boundary point k = (0, 0, 1.5)", "least_direct_gap_eV": 3.43, "least_direct_gap_at": "near k = (0, 0, 1.44)", "band_gap_with_spin_orbit_eV": 3.16, "least_direct_gap_with_spin_orbit_eV": 3.19}, "structure": {"cell": {"a": 7.822, "c": 14.299}, "sites": [["Cs", "3a", 0, 0, 0], ["Ba", "3a", 0, 0, 0.4871], ["Au", "9b", 0.0726, 0.5547, 0.9351], ["H", "9b", 0.0445, 0.2812, 0.3643], ["H", "9b", 0.0649, 0.6661, 0.8389]], "relaxed_in": "r²SCAN", "starting_structure": "a calculated one from the Alexandria database"}, "ground_state": {"method": "r²SCAN", "program": "dft", "energy_above_hull_meV_per_atom": 48, "band_gap_eV": 2.93, "band_gap_with_spin_orbit_eV": 2.74, "magnetic_order": "none"}, "run_times": {"this_property": ["HSE06 single point with band energies, 2 runs (11 atoms): 25 s (3×3×3 k-mesh, bands at 4 k-points) and 38 s (50 k-points, bands at 5 k-points) on 16 vCPUs (Intel Xeon).", "HSE06+SOC single point with band energies (11 atoms, 3×3×3 k-mesh, bands at 4 k-points): 5.0 min on 16 vCPUs (Intel Xeon).", "Together these used 97 vCPU-minutes."]}}